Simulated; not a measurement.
{"fragment": "CH3OH", "formula": "CH4O", "covered_by": "(Cp)*, 4 in the cell, or 2.3 a nm²", "abbreviations": {"Cp": "cyclopentadienyl, C5H5"}, "face": "Mo(110)", "about": "Part of a network of reactions for the thermal atomic layer deposition of Mo on itself. The slab was cut from the crystal at rev-vdW-DF2's lattice (a = 3.149 Å), and is 6.7 Å thick, with its lowest 50% of atoms held. In rev-vdW-DF2's tests of this slab with Cl, CO and an adatom, a finer k-mesh than the energies' moved an energy of adsorption by up to 0.03 eV (1.5%), a wider cell (where the site was the same) by 0.02 eV (0.8%), and more held layers by 0.02 eV (0.9%), where the percentages are of those energies' mean size. ", "method": "Plane-wave PAW DFT in our DFT code. rev-vdW-DF2 made the structures and vibrations, from starts that learned potentials proposed, and r²SCAN+rVV10, optB88-vdW and RPBE are single points on those structures. optB88-vdW is close kin to rev-vdW-DF2, so their agreement shows little. RPBE has no dispersion, so it binds large fragments too weakly, to the slab and to each other. A star marks what is adsorbed. Energies are electronic, with no zero-point energy unless they say so. PET-MAD ran with D3 dispersion. The slab is Mo100, with its lowest 50 atoms held, in a cell of 1.75 nm² by 25 Å, with a dipole correction. Its k-mesh is 2×2 shifted for structures and 3×3 for energies, which are extrapolated from a Gaussian smearing of 0.2 eV. Each energy had a search for lower electronic states. rev-vdW-DF2's also tested for a magnet, and the other methods have spin only where it found one. In a bond or a structure the slab's atoms are marked (s) and the layer's (l), and z is from the slab's highest atom under the layer alone. Atoms count as bonded within 1.22 times the sum of their covalent radii plus 0.1 Å, and hollows of different stacking aren't told apart. Wavenumbers are with the slab held still, so by the reduced mass the stretch of a bond to one of its atoms is too low, by up to about half where that atom is much the lighter. The layer is held still too, so the stretch of a heavy atom's bond to one of its light atoms can be several times too low. The layer's copies are spectators, and whatever the equation names is added to them. Every structure has that same count, which stay whole on the slab but are arranged anew, and its energy is taken against the layer alone, as its own search arranged it, which needn't be the lowest way. What is added can squeeze the spectators into the rest of a small cell, which can cost more than on a wide face at this coverage. Only a metal atom that is added, bare or in a complex, may bond to spectators, and not if one of its ligands is their like. Any other bond to one counts as another species, and so as another step. Whether such a layer would form, or last at a process's temperature, isn't tested here.", "the_layer_alone_in_rev-vdW-DF2": {"copies_by_their_bonds": {"C to 1 Mo; C to 2 Mo (×4)": 4}}, "known_errors": ["Against 9 binding energies of H, O and small molecules on Ru, Rh and Ir, derived from measurements, the mean absolute error was 0.33 eV (29% of the mean size) in rev-vdW-DF2, 0.49 (43%) in r²SCAN+rVV10, 0.33 (29%) in optB88-vdW and 0.29 (25%) in RPBE. In rev-vdW-DF2, all of them were too strong. RPBE's error is mostly that of NH₃ and two alkanes, which it binds too weakly or not at all. In rev-vdW-DF2, 7 differences between them of over 0.2 eV (0.61 on average) were 25% off, and 100% had the right sign. So rev-vdW-DF2 missed our pass mark (0.2 eV and 25%, with differences under 50% off and 85% right in sign). Trends between faces are barely tested. No measured case had a halogen, a precursor or a large ligand, or was on Mo or a compound.", "That check is of clean faces. Among spectators only two values were checked, water's binding among O on Ru and CO's barrier to burning among O on Rh (with 0.44 of a layer, against the measured 0.5), and the mean absolute error was 0.18 eV (20% of the mean size) in rev-vdW-DF2, 0.33 (37%) in r²SCAN+rVV10, 0.18 (21%) in optB88-vdW and 0.27 (30%) in RPBE. These are too few for a pass.", "A lower arrangement may exist. A fragment that is no step's reactant has seldom had such a start.", "Of 161 random states and tops on covered faces, a search twice as long from another seed found one lower by over 0.1 eV for 29 (18%), by 1.12 eV at most, and only a higher one for 25. It found one for 1 of the 2 that had none.", "In 14 random cases with no spin in the narrower cells, VASP's r²SCAN+rVV10 gave the saddles' heights over their two ends within 0.008 eV of this program's on average (1.0% of their mean size), and 0.04 eV at worst."], "search": "The learned potential PET-MAD relaxed 73 starts, and then 32 changes to the lowest. Another learned potential relaxed the lowest again. DFT relaxed 4 of the proposed structures.", "reaction": "CH3OH(g) → CH3OH*", "its_energy_eV": {"covered": {"rev-vdW-DF2": -0.74, "r²SCAN+rVV10": -0.84, "optB88-vdW": -0.81, "RPBE": 0.12, "range": "0.96 eV, 153% of their mean size (0.10 eV without RPBE)", "signs": "differ, but only by RPBE's"}, "clean": {"rev-vdW-DF2": -0.84, "r²SCAN+rVV10": -0.96, "optB88-vdW": -0.87, "RPBE": -0.27}}, "rise_from_the_clean_face_eV": {"rev-vdW-DF2": 0.1, "r²SCAN+rVV10": 0.12, "optB88-vdW": 0.06, "RPBE": 0.4, "range": "0.34 eV, 200% of their mean size (0.06 eV without RPBE)", "signs": "agree"}, "in_rev-vdW-DF2": {"bonded": "O to 1 Mo", "bonded_on_the_clean_face": "O to 1 Mo", "bonds_to_the_slab_Å": {"O5–Mo(s)": [2.34]}, "own_bonds_Å": {"C1–H2": 1.1, "C1–H3": 1.1, "C1–H4": 1.1, "C1–O5": 1.44, "O5–H6": 1.0}, "bader_charge_e": -0.08, "bader_charges_e": {"C1": 0.45, "H2": 0.02, "H3": 0.01, "H4": 0.01, "O5": -1.12, "H6": 0.55}, "work_function_eV": {"the_layer_alone": 3.47, "with_it": 3.4}, "wavenumbers_cm-1": "91 105 150 180 181 251 597 965 1060 1126 1302 1409 1422 1427 2885 2967 3018 3135", "to_the_nearest_spectators_Å": ["H2–H(l) 2.21", "H6–C(l) 2.27", "O5–H(l) 2.39"], "structure_Å": "C1 0.00 0.00 3.11; H2 -0.33 -1.05 3.08; H3 -0.05 0.38 4.14; H4 1.04 0.05 2.73; O5 -0.89 0.76 2.26; H6 -0.46 1.64 2.05; Mo(s) -1.10 0.52 -0.06; H(l) -2.49 -1.27 2.71; C(l) 0.87 3.48 2.16; H(l) -2.74 2.25 2.45"}, "notes": ["Some of the clean face's values are from a cell of another width."], "run_times": ["a search for a fragment's layers with the learned potential PET-MAD (190 atoms): 2,971 s on 16 vCPUs (AMD EPYC).", "anneals by molecular dynamics, and relaxations with a learned potential, and not DFT (140 atoms): 164 s on one shared H100.", "relaxations with a learned potential, and not DFT, 2 runs (140 to 146 atoms): 1 to 2 s each on one shared H100.", "rev-vdW-DF2 relaxation of a slab in our DFT code, 8 runs (140 to 146 atoms): 162 to 653 s each on 16 vCPUs (AMD EPYC, Intel Xeon).", "rev-vdW-DF2 single point on a slab in our DFT code, with a search for lower electronic states, 2 runs (140 atoms): 88 to 511 s each on 16 vCPUs (AMD EPYC).", "a search for a fragment's poses with the learned potential PET-MAD (106 atoms): 229 s on 16 vCPUs (AMD EPYC).", "a search for a fragment's poses among spectators with the learned potential PET-MAD (146 atoms): 1,082 s on 16 vCPUs (AMD EPYC).", "r²SCAN+rVV10 single point on a slab in our DFT code, with a search for lower electronic states, 2 runs (140 to 146 atoms): 330 to 779 s each on 16 vCPUs (AMD EPYC, Intel Xeon).", "optB88-vdW single point on a slab in our DFT code, with a search for lower electronic states, 2 runs (140 to 146 atoms): 108 to 243 s each on 16 vCPUs (AMD EPYC).", "RPBE single point on a slab in our DFT code, with a search for lower electronic states, 2 runs (140 to 146 atoms): 78 to 187 s each on 16 vCPUs (AMD EPYC).", "a run of our DFT code that needed more memory (146 atoms): 918 s on 16 vCPUs (AMD EPYC).", "rev-vdW-DF2 single point on a slab in our DFT code, with a search for lower electronic states (146 atoms): 299 s on 32 vCPUs (AMD EPYC).", "rev-vdW-DF2 force constants of an adsorbate by finite differences in our DFT code (146 atoms): 1,922 s on 16 vCPUs (AMD EPYC)."]}